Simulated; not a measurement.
{"formula": "PdS", "space_group": "P4_2/m", "property": "a calculation that gave no result", "of": {"calculation": "a search for hops corrected in HSE06", "settings": {"ion": "Pd", "by": "vacancy", "directions": 1}}, "method": {"name": "a search for hops corrected in HSE06, for the crystal as relaxed in r²SCAN", "program": "dft"}, "caution": "The crystal's structure or ground state is in some doubt; see the notes after the results.", "structure": {"cell": {"a": 6.474, "c": 6.636}, "sites": [["Pd", "2c", 0, 0.5, 0], ["Pd", "2e", 0, 0, 0.25], ["Pd", "4j", 0.4681, 0.2573, 0], ["S", "8k", 0.193, 0.3079, 0.2287]], "relaxed_in": "r²SCAN", "starting_structure": "a measured one from the Crystallography Open Database"}, "ground_state": {"method": "r²SCAN", "program": "dft", "energy_above_hull_meV_per_atom": 0, "magnetic_order": "none"}, "notes_on_the_results": {"notes": ["No barrier is given for Pd by vacancies, since HSE06's saddle wasn't reached in 10 steps. The search ran in the learned potential PET-MAD, in a supercell of 64 atoms that repeats every 11.3 Å, with the crystal's lattice held. The vacancy is made by removing Pd²⁺, against a uniform background charge. The lattice is r²SCAN's, and HSE06's own could give another barrier. r²SCAN by the DFT code ran first, and put the saddle that seems to limit the path at 1.73 eV, with no correction for the cell's size. That isn't HSE06's value. r²SCAN's forces were already small for the vacancy, which it left as the potential had relaxed it. As the potential relaxes it in this supercell, without DFT, the vacancy is lowest at Pd3. It is 0.07 eV higher at Pd2 and 0.39 eV higher at Pd1. In HSE06, Pd3 is the lowest, and Pd2 is 0.03 eV higher. Energies are counted from the vacancy's lowest form, and the potential's values, in the same supercell, are in brackets. Those values and all of the potential's other figures below come from structures that the potential relaxed and DFT didn't. The vacancy's hops calculated in HSE06 are one from Pd3 to Pd3, of 3.36 Å in the ab plane, with its saddle at 1.75 eV (1.44); one from Pd3 to Pd3, of 3.17 Å in the ab plane, at 1.88 eV (1.63); one from Pd3 to Pd3, of 4.00 Å, at 2.24 eV (1.83); one from Pd3 to Pd1, of 3.72 Å, at 2.67 eV (1.85). DFT's steps broke off before they had settled the saddle at 2.67 eV, so that energy is only the last step's, and is no result. The potential's own energies, on structures that it relaxed and DFT didn't, give 1.63 eV in this supercell. Taken as they stand, DFT's give a path along a, or along a like direction in a separate row at 1.88 eV. That figure comes from a run that broke down, so it is no result. For such a defect a potential can be much farther from DFT than for a simple ion in a salt. In the supercell the potential has 1.63 eV for the saddle that limits its own easiest path, and on the same structures, with no atom moved, a second potential, PET-OMat, has 1.51 eV.", "The remaining notes are on the crystal's structure and ground state.", "In r²SCAN, a gap as narrow as this crystal's is often half the real one, or less."]}, "run_times": {"this_calculation": ["HSE06 single point (16 atoms, 32 k-points): 23 s on 16 vCPUs (AMD EPYC).", "HSE06 single point, 26 runs (63 atoms, 4 k-points, spin-polarised, charged cell): 1.9 to 5.2 min each on 32 vCPUs (AMD EPYC), summing to 82 min.", "r²SCAN single point, 2 runs: 7 s (16 atoms, 32 k-points) and 57 s (63 atoms, 4 k-points, spin-polarised, charged cell) on 4 vCPUs.", "r²SCAN single point, 10 runs (63 atoms, 4 k-points, spin-polarised, charged cell): 20 to 36 s each on 16 vCPUs (AMD EPYC), summing to 4.8 min.", "The learned potential PET-MAD, relaxations and nudged elastic bands for a vacancy's hops, then single points of the smaller cell in PET-OMat (63 atoms, at least 9 paths, minima and saddles relaxed again with 255 atoms): 8.0 min on 16 vCPUs (Intel Xeon).", "The learned potential PET-MAD, finite-difference Hessian to precondition DFT's steps, 6 runs (63 atoms): 42 to 50 s each on 4 vCPUs (AMD EPYC), summing to 4.6 min.", "Together these used 48 vCPU-hours."]}}